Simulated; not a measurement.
{"formula": "Ca3Ni2Zn2As4", "space_group": "P-3m1", "property": "orbital make-up of the electronic states", "method": {"name": "r²SCAN, with Löwdin's projections of the states", "program": "our DFT code", "known_error": "In our tests on 61 crystals, our DFT code and VASP agreed within 0.05 eV on a centre and 1 point on a share nine times in ten, but another choice of orbitals often changes a share by 10 to 60% of itself, and typically moves a centre by 0.1 eV, or by 0.3 for an early metal's d and 0.7 for a metal's p."}, "notes": ["Our DFT code projects the states on free atoms' orbitals, made orthogonal by Löwdin's method, and our own script averages over energy, so counts and shares are approximate.", "A shell's centre is the mean energy of the middle 80% of its filled states, over all its element's atoms, and its marks are the means around their 10% and 90% points. Its count includes its share of the bonds, so a formally empty shell has one too.", "In our tests against measurement (in arXiv:1505.05245 and arXiv:2007.11150), r²SCAN put the d states of Zn and Cd 1.6 to 3.2 eV too high.", "Energies are from the Fermi level, and states are counted down to −12 eV, or −17 for Zn 3d, As 4s and As 4p. A shell may have gaps between its marks, so its centre is a mean and needn't be a level. Weight in a distant band can pull a mark far out, and the centre too.", "Densities of states are of both spins, and are converged to about 5%, except beside narrow peaks and in dips. Those at the Fermi level are averaged over about 0.1 eV, so beside a steep edge they take in its tail.", "The rest of the states lies in shells that aren't named, such as most elements' outer s, or in no orbital, as between the atoms. Most metals' empty p shells aren't projected on, so their neighbours' counts and shares take in part of that weight.", "The empty d shell of Ca is projected on for the shares, and not for the counts.", "The d shell of Ca is wide enough to take in part of the neighbours' states, so its weight at the Fermi level can be too high."], "caution": "The crystal's structure or ground state is in some doubt; see the notes after the results.", "structure": {"cell": {"a": 4.053, "c": 15.365}, "sites": [["Ca", "1a", 0, 0, 0], ["Ca", "2c", 0, 0, 0.2691], ["Ni", "2d", "1/3", "2/3", 0.1351], ["Zn", "2d", "1/3", "2/3", 0.5588], ["As", "2d", "1/3", "2/3", 0.3893], ["As", "2d", "1/3", "2/3", 0.8649]], "relaxed_in": "r²SCAN", "starting_structure": "a calculated one from the Alexandria database"}, "values": {"filled_shells": {"Ni 3d": {"electrons_per_atom": 9.0, "centre_eV": -1.41, "lower_mark_eV": -3.1, "upper_mark_eV": -0.5}, "Zn 3d": {"electrons_per_atom": 10.0, "centre_eV": -7.31, "lower_mark_eV": -7.6, "upper_mark_eV": -6.9}, "As 4s": {"electrons_per_atom": 1.7, "centre_eV": -11.1, "lower_mark_eV": -11.7, "upper_mark_eV": -7.5}, "As 4p": {"electrons_per_atom": 4.6, "centre_eV": -2.89, "lower_mark_eV": -5.1, "upper_mark_eV": -0.7}}, "states_at_the_fermi_level_per_eV_per_atom": 0.37, "mean_states_per_eV_per_atom_in_ranges_from_the_fermi_level": {"−1.5 to 0 eV": 1.01, "−0.3 to 0 eV": 0.58, "0 to 0.3 eV": 0.29, "0 to 1.5 eV": 0.16}, "shares_at_the_fermi_level_percent": {"Ni 3d": 54, "As 4p": 29, "Ca 3d": 11, "As 4s": 1, "the rest": 6}, "states_at_the_fermi_level_per_eV_per_atom_of_its_element": {"Ca 3d": 0.15, "Ni 3d": 1.11, "Zn 3d": 0.004, "As 4s": 0.008, "As 4p": 0.29}}, "ground_state": {"method": "r²SCAN", "program": "our DFT code", "energy_above_hull_meV_per_atom": 45, "magnetic_order": "ferromagnetic", "kind_of_order_is_decided_in_this_method": false}, "notes_on_the_results": {"notes": ["Within 1.5 eV of the Fermi level the density of states, per eV and atom and averaged over about 0.1 eV, is highest (2.16) at −1.15 eV. It stays above half of that from −1.33 to −0.93 eV. Within 1.5 eV of the Fermi level it is lowest (0.079) at +1.00 eV.", "The remaining notes are on the crystal's structure and ground state.", "The magnetic order is undecided, since the lowest states are too close to rank with confidence. DFT often gives a metal weak moments that the real one lacks, so this one's may not be real."]}, "run_times": {"this_property": ["Our DFT code, r²SCAN single point with density of states, 4 runs (11 atoms, 1,805-point k-mesh for the density of states, spin-polarised): from 47 s (300 k-points) to 1.8 min (900 k-points) on 16 vCPUs (AMD EPYC), summing to 5.2 min.", "Of these, the runs added for the analysis of the shells (methods run: r²SCAN) used 42 vCPU-minutes.", "Of these, the runs added for the analysis of the Fermi level (methods run: r²SCAN) used 41 vCPU-minutes.", "A calculation may also rest on runs that weren't added for it."]}}